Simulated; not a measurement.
{"pair": "Cl–Ti", "atomic_numbers": [17, 22], "series": ["Short-range repulsion between Cl and another atom", "Short-range repulsion between Ti and another atom"], "about": "The energy of two neutral atoms as they're pushed together, over that of the separate atoms in the same method. It sets how an ion scatters and slows in plasma etching, sputtering and implantation. Each value is that of the lowest electronic state found with the nuclei at rest. A real collision can be too fast to stay in that state, and can eject electrons, and in a solid the neighbours change the last few eV.", "method": "All-electron calculations in PySCF, spin-unrestricted, with scalar relativity (spin-free X2C), Gaussian nuclei, density fitting and no spin–orbit coupling. The basis is Dyall's uncontracted all-electron triple-zeta one, to which we added even-tempered diffuse functions, and d and f functions in its gaps. It has no counterpoise correction. Of the functionals, r²SCAN is the main one, and only ωB97M-V has a term for dispersion.", "search": "At each distance r²SCAN searched the spins and the numbers of filled σ, π, δ and φ orbitals, in the like double-zeta basis, with real orbitals and the symmetry C2v. It moved one electron at a time, tried the neighbouring distances' configurations and orbitals, and tried opposite spins on the two atoms. The other methods ranked up to twelve of its configurations within 2 eV of its lowest, in that basis. Its own lowest few and each of theirs were then run in the triple-zeta basis, where each method gives its lowest. They all start from r²SCAN's orbitals, so they can miss a state that it puts higher or lacks, as where Hartree–Fock would part the two spins further, or slide into another of the same symmetry. No solution's stability was tested, so one may be a saddle point, and too high. For each free atom, up to eight within 2 eV were run in every method. A d-block atom was also run from every high-spin filling of its s and d orbitals, and of their hybrids. Under about 100 eV, Hartree–Fock then made a like search of its own for the pair, and gives the lower of its two results. MP2 and CCSD(T) weren't run on that search's states.", "correlated_methods": "CCSD(T) is unrestricted MP2 in the triple-zeta basis, plus the difference between CCSD(T) and MP2 in the double-zeta one, without its highest empty orbitals. For the pair it's the lowest over the configurations that are lowest in r²SCAN, ωB97M-V or MP2. A run with an amplitude over 0.6 has broken down, and isn't counted, for the pair or for an atom. CCSD(T) also needs the same Hartree–Fock determinant in both bases. So under 100 eV it isn't given where a jump in the difference between their MP2 correlation energies suggests otherwise, as at about 0.2% of points. MP2 and CCSD(T) correlate the outer 35 of the 39 electrons, and are given only at distances where a gap still lies between those and the rest. In MP2 tests of four heavy pairs that freeze shallow shells, that raised the repulsion by up to 4% at 20 to 110 eV, and by up to 16% at a few eV.", "formulas": "ZBL, Kr–C and Molière aren't calculations of this pair. They're the general screened Coulomb formulas that simulators of sputtering and implantation use, with the last two on Firsov's screening length, as in SDTrimSP's manual (Mutzke et al., report IPP 2019-02).", "numerical_checks": "A sample of 89 pairs was searched again, about twice as widely. Atoms with open d shells are the hardest to search, and there is one such atom in 39 of those pairs, and two in 14. Of the sample's 1845 distances, the second search was over 0.05 eV lower at 5 (at worst by 0.08 eV, for Mg–La at 2.2 Å, or 4% of its energy of 2.11 eV), and the first at 4 (at worst by 0.12 eV, for Br–Zr at 2 Å, or 7.1% of its energy of -1.67 eV). At 24 test geometries of 12 pairs, a much finer grid, exact integrals on the same density, and dropping fewer nearly dependent functions each moved r²SCAN's repulsion by at most 0.004 eV, and at most 0.7%.", "lab_check": "This sort of pair hasn't been checked against measurements, which we have only for pairs of noble gases. Pairs of noble gases missed our check against 26 curves of 14 pairs, which were fitted to the scattering of fast beams between 1954 and 1974, and mostly come from one review (Leonas, Sov. Phys. Usp. 15, 266 (1973)). At the middles of those curves, from 0.4 to 78 eV, r²SCAN's closest approach is off by a mean 5.4% (the mark was 5%, the signed mean is +3.7% and the worst 13%), CCSD(T)'s by 5.4% and the ZBL formula's by 9.7%. In its changes between pairs, of a mean 0.61 Å, r²SCAN is off by 21% (the mark was a third), with the right sign in 219 of the 222 over 0.1 Å.", "doubts": ["CCSD(T) puts the free Ti atom's configuration that is lowest in r²SCAN 0.9 eV over another. So the two methods' curves end in unlike atoms, and r²SCAN's last few eV are less sure, as are the formulas' errors against them.", "Some of these results are doubtful; see the notes after them."], "free_atoms_in_r²SCAN": {"Cl": {"spin": 1, "highest_filled_level_eV": -8.44}, "Ti": {"spin": 4, "highest_filled_level_eV": -2.77, "spin_in_other_methods": {"PBE0": 2, "ωB97M-V": 2, "Hartree–Fock": 2, "MP2": 2, "CCSD(T)": 2}}}, "energies_eV": [{"distance_Å": 0.2, "r²SCAN": 7288.9, "LDA": 7272.5, "PBE0": 7286.3, "ωB97M-V": 7291.2, "Hartree–Fock": 7296.5, "MP2": 7288.3, "CCSD(T)": 7290.1, "ZBL": 7181.5, "Kr–C": 7373.5, "Molière": 7121.5}, {"distance_Å": 0.25, "r²SCAN": 4690.4, "LDA": 4674.5, "PBE0": 4688.0, "ωB97M-V": 4691.9, "Hartree–Fock": 4700.9, "MP2": 4691.2, "CCSD(T)": 4692.8, "ZBL": 4484.4, "Kr–C": 4670.6, "Molière": 4579.1}, {"distance_Å": 0.3, "r²SCAN": 3109.6, "LDA": 3097.0, "PBE0": 3107.9, "ωB97M-V": 3111.2, "Hartree–Fock": 3118.4, "MP2": 3110.0, "CCSD(T)": 3111.8, "ZBL": 2959.9, "Kr–C": 3128.9, "Molière": 3140.2}, {"distance_Å": 0.35, "r²SCAN": 2121.6, "LDA": 2111.3, "PBE0": 2120.3, "ωB97M-V": 2122.9, "Hartree–Fock": 2128.1, "MP2": 2120.8, "CCSD(T)": 2122.5, "ZBL": 2035.3, "Kr–C": 2180.4, "Molière": 2254.4}, {"distance_Å": 0.4, "r²SCAN": 1502.9, "LDA": 1494.2, "PBE0": 1501.9, "ωB97M-V": 1504.1, "Hartree–Fock": 1508.4, "MP2": 1501.7, "CCSD(T)": 1503.3, "ZBL": 1445.1, "Kr–C": 1565.0, "Molière": 1673.3}, {"distance_Å": 0.45, "r²SCAN": 1099.3, "LDA": 1090.9, "PBE0": 1098.6, "ωB97M-V": 1100.4, "Hartree–Fock": 1106.2, "MP2": 1098.4, "CCSD(T)": 1100.1, "ZBL": 1052.9, "Kr–C": 1150.0, "Molière": 1273.1}, {"distance_Å": 0.5, "r²SCAN": 821.4, "LDA": 813.8, "PBE0": 820.8, "ωB97M-V": 822.7, "Hartree–Fock": 828.2, "MP2": 821.2, "CCSD(T)": 822.8, "ZBL": 783.7, "Kr–C": 861.4, "Molière": 986.8}, {"distance_Å": 0.6, "r²SCAN": 492.6, "LDA": 486.4, "PBE0": 492.2, "ωB97M-V": 493.8, "Hartree–Fock": 499.3, "MP2": 492.5, "CCSD(T)": 494.1, "ZBL": 456.7, "Kr–C": 506.3, "Molière": 616.8}, {"distance_Å": 0.7, "r²SCAN": 310.8, "LDA": 305.4, "PBE0": 310.5, "ωB97M-V": 311.8, "Hartree–Fock": 317.1, "MP2": 310.9, "CCSD(T)": 311.9, "ZBL": 280.2, "Kr–C": 312.6, "Molière": 399.7}, {"distance_Å": 0.8, "r²SCAN": 190.6, "LDA": 186.6, "PBE0": 190.5, "ωB97M-V": 191.7, "Hartree–Fock": 196.1, "MP2": 190.4, "CCSD(T)": 191.7, "ZBL": 178.7, "Kr–C": 200.4, "Molière": 265.4}, {"distance_Å": 0.9, "r²SCAN": 115.8, "LDA": 112.4, "PBE0": 115.9, "ωB97M-V": 116.9, "Hartree–Fock": 121.4, "MP2": 115.5, "CCSD(T)": 117.0, "ZBL": 117.4, "Kr–C": 132.4, "Molière": 179.3}, {"distance_Å": 1.0, "r²SCAN": 73.25, "LDA": 69.71, "PBE0": 73.35, "ωB97M-V": 74.18, "Hartree–Fock": 78.73, "MP2": 72.31, "CCSD(T)": 74.4, "ZBL": 78.95, "Kr–C": 89.51, "Molière": 122.7}, {"distance_Å": 1.1, "r²SCAN": 48.64, "LDA": 45.39, "PBE0": 48.74, "ωB97M-V": 49.49, "Hartree–Fock": 53.72, "MP2": 48.44, "CCSD(T)": 49.64, "ZBL": 54.17, "Kr–C": 61.65, "Molière": 84.87}, {"distance_Å": 1.2, "r²SCAN": 31.77, "LDA": 28.84, "PBE0": 31.6, "ωB97M-V": 32.09, "Hartree–Fock": 36.8, "MP2": 31.32, "CCSD(T)": 32.27, "ZBL": 37.81, "Kr–C": 43.09, "Molière": 59.19}, {"distance_Å": 1.3, "r²SCAN": 19.72, "LDA": 17.11, "PBE0": 19.58, "ωB97M-V": 20.02, "Hartree–Fock": 24.4, "MP2": 19.35, "CCSD(T)": 20.21, "ZBL": 26.79, "Kr–C": 30.48, "Molière": 41.57}, {"distance_Å": 1.4, "r²SCAN": 11.51, "LDA": 9.17, "PBE0": 11.41, "ωB97M-V": 11.78, "Hartree–Fock": 15.8, "MP2": 11.21, "CCSD(T)": 11.95, "ZBL": 19.25, "Kr–C": 21.76, "Molière": 29.37}, {"distance_Å": 1.5, "r²SCAN": 5.862, "LDA": 3.76, "PBE0": 5.778, "ωB97M-V": 6.088, "Hartree–Fock": 9.687, "MP2": 5.809, "CCSD(T)": 6.254, "ZBL": 14.01, "Kr–C": 15.66, "Molière": 20.86}, {"distance_Å": 1.6, "r²SCAN": 2.011, "LDA": 0.122, "PBE0": 1.942, "ωB97M-V": 2.183, "Hartree–Fock": 5.312, "MP2": 2.184, "CCSD(T)": 2.366, "ZBL": 10.32, "Kr–C": 11.34, "Molière": 14.88}, {"distance_Å": 1.8, "r²SCAN": -2.283, "LDA": -3.721, "PBE0": -2.241, "ωB97M-V": -2.117, "Hartree–Fock": 0.146, "MP2": -1.91, "CCSD(T)": -1.924, "ZBL": 5.78, "Kr–C": 6.036, "Molière": 7.659}, {"distance_Å": 2.0, "r²SCAN": -4.173, "LDA": -5.124, "PBE0": -4.067, "ωB97M-V": -3.719, "Hartree–Fock": -2.435, "MP2": -3.703, "CCSD(T)": -3.523, "ZBL": 3.361, "Kr–C": 3.263, "Molière": 3.991}], "closest_approach": {"about": "The turning point of a head-on collision with that energy in the centre-of-mass frame, by interpolating each method's energies.", "values": [{"energy_eV": 1, "distance_Å": {"r²SCAN": 1.635, "LDA": 1.571, "PBE0": 1.633, "ωB97M-V": 1.64, "Hartree–Fock": 1.756, "MP2": 1.644, "CCSD(T)": 1.647, "ZBL": 2.493, "Kr–C": 2.395, "Molière": 2.435}, "formulas'_errors_in_%_of_r²SCAN's_distance": {"ZBL": 52.5, "Kr–C": 46.5, "Molière": 48.9}, "of_the_methods_but_Hartree–Fock": {"spread_in_%_of_r²SCAN's_distance": 4.6, "against_ZBL": "all stop the atoms closer together"}}, {"energy_eV": 3, "distance_Å": {"r²SCAN": 1.57, "LDA": 1.518, "PBE0": 1.568, "ωB97M-V": 1.575, "Hartree–Fock": 1.672, "MP2": 1.574, "CCSD(T)": 1.581, "ZBL": 2.044, "Kr–C": 2.028, "Molière": 2.089}, "formulas'_errors_in_%_of_r²SCAN's_distance": {"ZBL": 30.2, "Kr–C": 29.2, "Molière": 33.0}, "of_the_methods_but_Hartree–Fock": {"spread_in_%_of_r²SCAN's_distance": 4.0, "against_ZBL": "all stop the atoms closer together"}}, {"energy_eV": 10, "distance_Å": {"r²SCAN": 1.423, "LDA": 1.388, "PBE0": 1.422, "ωB97M-V": 1.428, "Hartree–Fock": 1.494, "MP2": 1.419, "CCSD(T)": 1.43, "ZBL": 1.611, "Kr–C": 1.639, "Molière": 1.719}, "formulas'_errors_in_%_of_r²SCAN's_distance": {"ZBL": 13.2, "Kr–C": 15.2, "Molière": 20.8}, "of_the_methods_but_Hartree–Fock": {"spread_in_%_of_r²SCAN's_distance": 3.0, "against_ZBL": "all stop the atoms closer together"}}, {"energy_eV": 30, "distance_Å": {"r²SCAN": 1.213, "LDA": 1.192, "PBE0": 1.211, "ωB97M-V": 1.215, "Hartree–Fock": 1.251, "MP2": 1.209, "CCSD(T)": 1.216, "ZBL": 1.267, "Kr–C": 1.305, "Molière": 1.394}, "formulas'_errors_in_%_of_r²SCAN's_distance": {"ZBL": 4.5, "Kr–C": 7.6, "Molière": 14.9}, "of_the_methods_but_Hartree–Fock": {"spread_in_%_of_r²SCAN's_distance": 2.0, "against_ZBL": "all stop the atoms closer together"}}, {"energy_eV": 100, "distance_Å": {"r²SCAN": 0.931, "LDA": 0.924, "PBE0": 0.931, "ωB97M-V": 0.933, "Hartree–Fock": 0.943, "MP2": 0.93, "CCSD(T)": 0.934, "ZBL": 0.94, "Kr–C": 0.971, "Molière": 1.055}, "formulas'_errors_in_%_of_r²SCAN's_distance": {"ZBL": 0.9, "Kr–C": 4.3, "Molière": 13.3}, "of_the_methods_but_Hartree–Fock": {"spread_in_%_of_r²SCAN's_distance": 1.1, "against_ZBL": "all stop the atoms closer together"}}, {"energy_eV": 300, "distance_Å": {"r²SCAN": 0.707, "LDA": 0.704, "PBE0": 0.707, "ωB97M-V": 0.708, "Hartree–Fock": 0.712, "MP2": 0.708, "CCSD(T)": 0.708, "ZBL": 0.686, "Kr–C": 0.709, "Molière": 0.77}, "formulas'_errors_in_%_of_r²SCAN's_distance": {"ZBL": -3.1, "Kr–C": 0.2, "Molière": 8.8}, "of_the_methods_but_Hartree–Fock": {"spread_in_%_of_r²SCAN's_distance": 0.6, "against_ZBL": "all stop the atoms farther apart"}}, {"energy_eV": 1000, "distance_Å": {"r²SCAN": 0.4658, "LDA": 0.4645, "PBE0": 0.4657, "ωB97M-V": 0.466, "Hartree–Fock": 0.467, "MP2": 0.4657, "CCSD(T)": 0.466, "ZBL": 0.4585, "Kr–C": 0.4738, "Molière": 0.4973}, "formulas'_errors_in_%_of_r²SCAN's_distance": {"ZBL": -1.6, "Kr–C": 1.7, "Molière": 6.8}, "of_the_methods_but_Hartree–Fock": {"spread_in_%_of_r²SCAN's_distance": 0.3, "against_ZBL": "all stop the atoms farther apart"}}, {"energy_eV": 3000, "distance_Å": {"r²SCAN": 0.3046, "LDA": 0.304, "PBE0": 0.3045, "ωB97M-V": 0.3046, "Hartree–Fock": 0.3049, "MP2": 0.3046, "CCSD(T)": 0.3046, "ZBL": 0.2983, "Kr–C": 0.3056, "Molière": 0.3065}, "formulas'_errors_in_%_of_r²SCAN's_distance": {"ZBL": -2.1, "Kr–C": 0.3, "Molière": 0.7}, "of_the_methods_but_Hartree–Fock": {"spread_in_%_of_r²SCAN's_distance": 0.2, "against_ZBL": "all stop the atoms farther apart"}}]}, "momentum_transfer_cross_section": {"about": "The classical scattering integral of 1 − cos θ over the impact area, at that energy in the centre-of-mass frame, by our own quadrature. A calculated curve counts only where it's positive, so the pair's attraction is left out. The nuclear stopping is the energy that the moving atom loses to one at rest, integrated over the impact area, and so is that area times half its loss in a head-on collision. It's for the elements' mean masses, and leaves out electronic stopping.", "values": [{"energy_eV": 100, "area_Å²": {"r²SCAN": 3.28, "LDA": 3.2, "PBE0": 3.28, "ωB97M-V": 3.3, "Hartree–Fock": 3.4, "MP2": 3.26, "CCSD(T)": 3.3, "ZBL": 3.35, "Kr–C": 3.58, "Molière": 4.19}, "formulas'_errors_in_%_of_r²SCAN's_area": {"ZBL": 2.2, "Kr–C": 9.3, "Molière": 27.8}, "nuclear_stopping": {"Cl on Ti": {"energy_in_the_laboratory_eV": 174, "eV_Å²": {"r²SCAN": 279.0, "ZBL": 285.0}}, "Ti on Cl": {"energy_in_the_laboratory_eV": 235, "eV_Å²": {"r²SCAN": 377.0, "ZBL": 385.0}}}}, {"energy_eV": 300, "area_Å²": {"r²SCAN": 1.93, "LDA": 1.91, "PBE0": 1.93, "ωB97M-V": 1.94, "Hartree–Fock": 1.96, "MP2": 1.93, "CCSD(T)": 1.94, "ZBL": 1.85, "Kr–C": 1.98, "Molière": 2.35}, "formulas'_errors_in_%_of_r²SCAN's_area": {"ZBL": -4.1, "Kr–C": 2.7, "Molière": 21.9}, "nuclear_stopping": {"Cl on Ti": {"energy_in_the_laboratory_eV": 522, "eV_Å²": {"r²SCAN": 493.0, "ZBL": 473.0}}, "Ti on Cl": {"energy_in_the_laboratory_eV": 705, "eV_Å²": {"r²SCAN": 665.0, "ZBL": 638.0}}}}, {"energy_eV": 1000, "area_Å²": {"r²SCAN": 0.915, "LDA": 0.909, "PBE0": 0.915, "ωB97M-V": 0.917, "Hartree–Fock": 0.921, "MP2": 0.915, "CCSD(T)": 0.917, "ZBL": 0.871, "Kr–C": 0.932, "Molière": 1.07}, "formulas'_errors_in_%_of_r²SCAN's_area": {"ZBL": -4.9, "Kr–C": 1.8, "Molière": 16.4}, "nuclear_stopping": {"Cl on Ti": {"energy_in_the_laboratory_eV": 1741, "eV_Å²": {"r²SCAN": 779.0, "ZBL": 741.0}}, "Ti on Cl": {"energy_in_the_laboratory_eV": 2350, "eV_Å²": {"r²SCAN": 1050.0, "ZBL": 1000.0}}}}, {"energy_eV": 3000, "area_Å²": {"r²SCAN": 0.406, "LDA": 0.405, "PBE0": 0.406, "ωB97M-V": 0.407, "Hartree–Fock": 0.407, "MP2": 0.406, "CCSD(T)": 0.406, "ZBL": 0.391, "Kr–C": 0.415, "Molière": 0.438}, "formulas'_errors_in_%_of_r²SCAN's_area": {"ZBL": -3.7, "Kr–C": 2.2, "Molière": 7.9}, "nuclear_stopping": {"Cl on Ti": {"energy_in_the_laboratory_eV": 5222, "eV_Å²": {"r²SCAN": 1040.0, "ZBL": 999.0}}, "Ti on Cl": {"energy_in_the_laboratory_eV": 7051, "eV_Å²": {"r²SCAN": 1400.0, "ZBL": 1350.0}}}}]}, "electronic_states": {"about": "In r²SCAN. The screening is the energy as a share of the bare nuclei's repulsion. The spin is the excess of electrons with one spin over those with the other, or 2S. Where S² is well over S(S + 1), the determinant mixes several spin states, and its spin needn't be the true ground state's. Other methods' spins are given where their lowest configuration's differs. A dipole is positive if the second atom's end is. The next configuration's energy is over the lowest's, and is given only where one that was run lies within 1 eV. It has to differ in its numbers of σ, π, δ or φ electrons, or of doubly filled orbitals.", "values": [{"distance_Å": 0.2, "screening": 0.271, "electrons": "17 σ, 18 π, 4 δ", "spin": 3, "S²": 3.75, "highest_filled_level_eV": -5.61, "dipole_D": -1.05, "next_configuration_eV": 0.71, "starts_tried": 11}, {"distance_Å": 0.25, "screening": 0.218, "electrons": "19 σ, 16 π, 4 δ", "spin": 1, "S²": 0.75, "highest_filled_level_eV": -3.6, "dipole_D": -1.54, "spin_in_other_methods": {"Hartree–Fock": 3}, "next_configuration_eV": 0.43, "starts_tried": 9}, {"distance_Å": 0.3, "screening": 0.173, "electrons": "19 σ, 16 π, 4 δ", "spin": 1, "S²": 0.75, "highest_filled_level_eV": -4.11, "dipole_D": 0.86, "starts_tried": 11}, {"distance_Å": 0.35, "screening": 0.138, "electrons": "19 σ, 16 π, 4 δ", "spin": 1, "S²": 0.75, "highest_filled_level_eV": -3.91, "dipole_D": 0.55, "starts_tried": 9}, {"distance_Å": 0.4, "screening": 0.112, "electrons": "19 σ, 16 π, 4 δ", "spin": 1, "S²": 0.75, "highest_filled_level_eV": -4.02, "dipole_D": 0.82, "starts_tried": 7}, {"distance_Å": 0.45, "screening": 0.0919, "electrons": "18 σ, 17 π, 4 δ", "spin": 1, "S²": 1.06, "highest_filled_level_eV": -4.1, "dipole_D": 5.23, "next_configuration_eV": 0.19, "starts_tried": 17}, {"distance_Å": 0.5, "screening": 0.0763, "electrons": "18 σ, 17 π, 4 δ", "spin": 3, "S²": 3.76, "highest_filled_level_eV": -4.08, "dipole_D": 3.4, "starts_tried": 15}, {"distance_Å": 0.6, "screening": 0.0549, "electrons": "18 σ, 17 π, 4 δ", "spin": 3, "S²": 3.76, "highest_filled_level_eV": -4.55, "dipole_D": 0.83, "starts_tried": 13}, {"distance_Å": 0.7, "screening": 0.0404, "electrons": "18 σ, 17 π, 4 δ", "spin": 1, "S²": 1.12, "highest_filled_level_eV": -4.83, "dipole_D": 0.81, "spin_in_other_methods": {"Hartree–Fock": 3}, "next_configuration_eV": 0.09, "starts_tried": 17}, {"distance_Å": 0.8, "screening": 0.0283, "electrons": "19 σ, 18 π, 2 δ", "spin": 5, "S²": 8.75, "highest_filled_level_eV": -5.13, "dipole_D": 1.57, "spin_in_other_methods": {"ωB97M-V": 3}, "next_configuration_eV": 0.19, "starts_tried": 23}, {"distance_Å": 0.9, "screening": 0.0194, "electrons": "19 σ, 18 π, 2 δ", "spin": 5, "S²": 8.75, "highest_filled_level_eV": -4.45, "dipole_D": 1.71, "next_configuration_eV": 0.77, "starts_tried": 21}, {"distance_Å": 1.0, "screening": 0.0136, "electrons": "19 σ, 18 π, 2 δ", "spin": 5, "S²": 8.75, "highest_filled_level_eV": -3.99, "dipole_D": 1.51, "spin_in_other_methods": {"LDA": 3, "ωB97M-V": 3, "MP2": 1, "CCSD(T)": 3}, "next_configuration_eV": 0.19, "starts_tried": 23}, {"distance_Å": 1.1, "screening": 0.00994, "electrons": "20 σ, 17 π, 2 δ", "spin": 5, "S²": 8.75, "highest_filled_level_eV": -3.58, "dipole_D": -0.11, "spin_in_other_methods": {"LDA": 3, "PBE0": 3, "ωB97M-V": 3, "MP2": 3, "CCSD(T)": 3}, "next_configuration_eV": 0.06, "starts_tried": 21}, {"distance_Å": 1.2, "screening": 0.00708, "electrons": "22 σ, 16 π, 1 δ", "spin": 1, "S²": 0.75, "highest_filled_level_eV": -3.75, "dipole_D": 0.16, "next_configuration_eV": 0.52, "starts_tried": 18}, {"distance_Å": 1.3, "screening": 0.00476, "electrons": "22 σ, 16 π, 1 δ", "spin": 1, "S²": 0.76, "highest_filled_level_eV": -3.53, "dipole_D": 0.81, "next_configuration_eV": 0.67, "starts_tried": 17}, {"distance_Å": 1.4, "screening": 0.00299, "electrons": "22 σ, 16 π, 1 δ", "spin": 1, "S²": 0.76, "highest_filled_level_eV": -3.56, "dipole_D": 0.95, "next_configuration_eV": 0.65, "starts_tried": 15}, {"distance_Å": 1.5, "screening": 0.00163, "electrons": "22 σ, 16 π, 1 δ", "spin": 1, "S²": 0.77, "highest_filled_level_eV": -3.65, "dipole_D": 0.9, "next_configuration_eV": 0.5, "starts_tried": 16}, {"distance_Å": 1.6, "screening": 0.000597, "electrons": "22 σ, 16 π, 1 δ", "spin": 1, "S²": 0.79, "highest_filled_level_eV": -3.7, "dipole_D": 0.84, "next_configuration_eV": 0.31, "starts_tried": 21}, {"distance_Å": 1.8, "screening": -0.000763, "electrons": "21 σ, 17 π, 1 δ", "spin": 3, "S²": 3.76, "highest_filled_level_eV": -3.19, "dipole_D": 1.64, "spin_in_other_methods": {"LDA": 1, "PBE0": 1, "ωB97M-V": 1, "Hartree–Fock": 1, "MP2": 1, "CCSD(T)": 1}, "next_configuration_eV": 0.09, "starts_tried": 23}, {"distance_Å": 2.0, "screening": -0.00155, "electrons": "21 σ, 17 π, 1 δ", "spin": 3, "S²": 3.76, "highest_filled_level_eV": -3.62, "dipole_D": 2.52, "spin_in_other_methods": {"ωB97M-V": 1, "CCSD(T)": 1}, "next_configuration_eV": 0.21, "starts_tried": 20}]}, "convergence_with_the_basis": [{"distance_Å": 0.3, "r²SCAN_eV": {"double_zeta": 3139.4, "triple_zeta": 3109.6, "quadruple_zeta": 3108.1}, "triple_over_quadruple_in_%": 0.0}, {"distance_Å": 0.7, "r²SCAN_eV": {"double_zeta": 316.3, "triple_zeta": 310.8, "quadruple_zeta": 310.3}, "triple_over_quadruple_in_%": 0.2}, {"distance_Å": 1.2, "r²SCAN_eV": {"double_zeta": 32.25, "triple_zeta": 31.77, "quadruple_zeta": 31.71}, "triple_over_quadruple_in_%": 0.2}, {"distance_Å": 1.6, "r²SCAN_eV": {"double_zeta": 2.021, "triple_zeta": 2.011, "quadruple_zeta": 2.012}, "triple_over_quadruple_in_%": 0.0}], "against_VASP": {"about": "How close VASP's PAW files can come. These are other runs than those above: r²SCAN without spin and with Fermi smearing of 0.3 eV, for the pair and its atoms, so that both codes treat spin and occupations alike. The values are free energies. VASP had its PBE-made files, a cubic box of 11 Å and the stated cutoff. Its error is against PySCF with all electrons, and includes those of its frozen cores, its overlapping spheres, its cutoff and its box, and that of PySCF's basis. The box's reached 3.5% in tests with Cs, at 3 eV. VASP's error is given as a percentage only where the all-electron repulsion is over 3 eV. A null is a run that didn't converge or finish, as VASP's may not where its spheres overlap far.", "values": [{"distance_Å": 0.8, "all_electrons_eV": 190.2, "VASP_eV": {"Cl and Ti at 400 eV": 100.4, "Cl and Ti_pv at 400 eV": 123.7, "Cl_h and Ti_sv_GW at 900 eV": 159.1}, "error_in_%": {"Cl and Ti at 400 eV": -47.2, "Cl and Ti_pv at 400 eV": -35.0, "Cl_h and Ti_sv_GW at 900 eV": -16.4}}, {"distance_Å": 0.9, "all_electrons_eV": 115.9, "VASP_eV": {"Cl and Ti at 400 eV": 78.89, "Cl and Ti_pv at 400 eV": 83.18, "Cl_h and Ti_sv_GW at 900 eV": 101.8}, "error_in_%": {"Cl and Ti at 400 eV": -31.9, "Cl and Ti_pv at 400 eV": -28.2, "Cl_h and Ti_sv_GW at 900 eV": -12.1}}, {"distance_Å": 1.0, "all_electrons_eV": 72.73, "VASP_eV": {"Cl and Ti at 400 eV": 62.67, "Cl and Ti_pv at 400 eV": 58.64, "Cl_h and Ti_sv_GW at 900 eV": 66.8}, "error_in_%": {"Cl and Ti at 400 eV": -13.8, "Cl and Ti_pv at 400 eV": -19.4, "Cl_h and Ti_sv_GW at 900 eV": -8.2}}, {"distance_Å": 1.1, "all_electrons_eV": 47.96, "VASP_eV": {"Cl and Ti at 400 eV": 49.61, "Cl and Ti_pv at 400 eV": 42.61, "Cl_h and Ti_sv_GW at 900 eV": 45.37}, "error_in_%": {"Cl and Ti at 400 eV": 3.5, "Cl and Ti_pv at 400 eV": -11.1, "Cl_h and Ti_sv_GW at 900 eV": -5.4}}, {"distance_Å": 1.2, "all_electrons_eV": 30.83, "VASP_eV": {"Cl and Ti at 400 eV": 36.96, "Cl and Ti_pv at 400 eV": 29.84, "Cl_h and Ti_sv_GW at 900 eV": 29.87}, "error_in_%": {"Cl and Ti at 400 eV": 19.9, "Cl and Ti_pv at 400 eV": -3.2, "Cl_h and Ti_sv_GW at 900 eV": -3.1}}, {"distance_Å": 1.3, "all_electrons_eV": 18.82, "VASP_eV": {"Cl and Ti at 400 eV": 24.9, "Cl and Ti_pv at 400 eV": 19.33, "Cl_h and Ti_sv_GW at 900 eV": 18.53}, "error_in_%": {"Cl and Ti at 400 eV": 32.3, "Cl and Ti_pv at 400 eV": 2.7, "Cl_h and Ti_sv_GW at 900 eV": -1.5}}, {"distance_Å": 1.4, "all_electrons_eV": 10.64, "VASP_eV": {"Cl and Ti at 400 eV": 15.09, "Cl and Ti_pv at 400 eV": 11.34, "Cl_h and Ti_sv_GW at 900 eV": 10.53}, "error_in_%": {"Cl and Ti at 400 eV": 41.8, "Cl and Ti_pv at 400 eV": 6.6, "Cl_h and Ti_sv_GW at 900 eV": -1.0}}, {"distance_Å": 1.5, "all_electrons_eV": 5.027, "VASP_eV": {"Cl and Ti at 400 eV": 7.805, "Cl and Ti_pv at 400 eV": 5.553, "Cl_h and Ti_sv_GW at 900 eV": 4.967}, "error_in_%": {"Cl and Ti at 400 eV": 55.3, "Cl and Ti_pv at 400 eV": 10.5, "Cl_h and Ti_sv_GW at 900 eV": -1.2}}, {"distance_Å": 1.6, "all_electrons_eV": 1.21, "VASP_eV": {"Cl and Ti at 400 eV": 2.776, "Cl and Ti_pv at 400 eV": 1.541, "Cl_h and Ti_sv_GW at 900 eV": 1.169}}, {"distance_Å": 1.8, "all_electrons_eV": -2.959, "VASP_eV": {"Cl and Ti at 400 eV": -2.556, "Cl and Ti_pv at 400 eV": -2.849, "Cl_h and Ti_sv_GW at 900 eV": -2.983}}, {"distance_Å": 2.0, "all_electrons_eV": -4.5, "VASP_eV": {"Cl and Ti at 400 eV": -4.426, "Cl and Ti_pv at 400 eV": -4.461, "Cl_h and Ti_sv_GW at 900 eV": -4.516}}]}, "notes_on_the_results": {"doubts": ["At 1.6 Å a coupled-cluster amplitude is over 0.25, so one determinant describes the pair poorly, and MP2 and CCSD(T) are less sure there."]}, "run_times": ["a free atom's levels in PySCF, in r²SCAN and then Hartree–Fock, to choose its frozen core, 2 runs (1 atoms): 2 to 5 s each on 16 vCPUs (AMD EPYC).", "all-electron runs of a free atom in PySCF: a search of its configurations in r²SCAN, and then LDA, PBE0, ωB97M-V, Hartree–Fock, MP2 and CCSD(T), 2 runs (1 atoms): 9 to 78 s each on 16 vCPUs (AMD EPYC, Intel Xeon).", "all-electron runs of the pair at each distance in PySCF: a search of its configurations in r²SCAN, and then LDA, PBE0, ωB97M-V, Hartree–Fock, MP2 and CCSD(T) (2 atoms): 4,747 s on 16 vCPUs (AMD EPYC).", "a search of the pair's configurations, in all-electron Hartree–Fock in PySCF (2 atoms): 355 s on 16 vCPUs (Intel Xeon).", "all-electron runs of a free atom in PySCF, from each high-spin filling of its s and d orbitals: r²SCAN, LDA, PBE0, ωB97M-V, Hartree–Fock, MP2 and CCSD(T) (1 atoms): 122 s on 16 vCPUs (Intel Xeon).", "all-electron r²SCAN single points without spin in PySCF, of the pair and its atoms (2 atoms): 99 s on 16 vCPUs (AMD EPYC)."]}